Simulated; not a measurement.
{"formula": "Sc2MgInC", "space_group": "P4/mmm", "property": "orbital make-up of the electronic states", "method": {"name": "r²SCAN, with Löwdin's projections of the states", "program": "our DFT code", "known_error": "In our tests on 61 crystals, our DFT code and VASP agreed within 0.05 eV on a centre and 1 point on a share nine times in ten, but another choice of orbitals often changes a share by 10 to 60% of itself, and typically moves a centre by 0.1 eV, or by 0.3 for an early metal's d and 0.7 for a metal's p."}, "notes": ["Our DFT code projects the states on free atoms' orbitals, made orthogonal by Löwdin's method, and our own script averages over energy, so counts and shares are approximate.", "A shell's centre is the mean energy of the middle 80% of its filled states, over all its element's atoms, and its marks are the means around their 10% and 90% points. Its count includes its share of the bonds, so a formally empty shell has one too.", "Energies are from the Fermi level, and states are counted down to −17 eV. A shell may have gaps between its marks, so its centre is a mean and needn't be a level. Weight in a distant band can pull a mark far out, and the centre too.", "Densities of states are of both spins, and are converged to about 5%, except beside narrow peaks and in dips. Those at the Fermi level are averaged over about 0.1 eV, so beside a steep edge they take in its tail.", "The rest of the states lies in shells that aren't named, such as most elements' outer s, or in no orbital, as between the atoms. Most metals' empty p shells aren't projected on, so their neighbours' counts and shares take in part of that weight.", "The d shell of Sc is wide enough to take in part of the neighbours' states, so its weight in the filled states and at the Fermi level can be too high.", "These states are calculated without spin–orbit coupling, which would split In 5p."], "structure": {"cell": {"a": 4.534, "c": 4.46}, "sites": [["Sc", "2e", 0, 0.5, 0.5], ["Mg", "1a", 0, 0, 0], ["In", "1c", 0.5, 0.5, 0], ["C", "1b", 0, 0, 0.5]], "relaxed_in": "r²SCAN", "starting_structure": "a calculated one from the Alexandria database"}, "values": {"filled_shells": {"Sc 3d": {"electrons_per_atom": 1.8, "centre_eV": -1.88, "lower_mark_eV": null, "upper_mark_eV": -0.3}, "In 5s": {"electrons_per_atom": 1.4, "centre_eV": -5.67, "lower_mark_eV": -6.5, "upper_mark_eV": -2.8}, "In 5p": {"electrons_per_atom": 2.9, "centre_eV": -1.62, "lower_mark_eV": -4.0, "upper_mark_eV": -0.3}, "C 2p": {"electrons_per_atom": 3.7, "centre_eV": -2.34, "lower_mark_eV": -3.9, "upper_mark_eV": -1.0}}, "states_at_the_fermi_level_per_eV_per_atom": 0.5, "mean_states_per_eV_per_atom_in_ranges_from_the_fermi_level": {"−1.5 to 0 eV": 0.64, "−0.3 to 0 eV": 0.47, "0 to 0.3 eV": 0.49, "0 to 1.5 eV": 0.33}, "shares_at_the_fermi_level_percent": {"Sc 3d": 49, "In 5p": 34, "C 2p": 11, "In 5s": 1, "the rest": 5}, "states_at_the_fermi_level_per_eV_per_atom_of_its_element": {"Sc 3d": 0.61, "In 5s": 0.019, "In 5p": 0.84, "C 2p": 0.28}}, "ground_state": {"method": "r²SCAN", "program": "our DFT code", "energy_above_hull_meV_per_atom": 59, "magnetic_order": "none"}, "notes_on_the_results": {"notes": ["Part of Sc 3d lies far down, among the s bands, which pull its lower mark down to −6.2 eV, so that isn't given as a value.", "Within 1.5 eV of the Fermi level the density of states, per eV and atom and averaged over about 0.1 eV, is highest (1.18) at −1.40 eV. It stays above half of that from −1.73 to −1.12 eV, which reaches beyond those 1.5 eV. Within 1.5 eV of the Fermi level it is lowest (0.13) at +0.55 eV."]}, "run_times": {"this_property": ["Our DFT code, r²SCAN single point with density of states (5 atoms, 8×8×8 k-mesh, 15×15×15 k-mesh for the density of states): 26 s on 4 vCPUs (Intel Xeon)."]}}